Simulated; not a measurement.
{"film": "amorphous In–Ga–Zn oxide (In:Ga:Zn = 1:1:2)", "defect": "an oxygen vacancy", "method": "Plane-wave PAW DFT in VASP 6.6.1, with the potentials In_d, Ga_d_GW, Zn, O and H, at 450 eV, in a periodic amorphous cell of about 72 metal atoms, made self-consistent at the one k-point (¼, ¼, ¼). Each run begins with a rough one in PBEsol, which in a charged cell gives a BRMIX warning, as it starts from neutral atoms. Every run is a single point at a structure that r²SCAN relaxed in our DFT code, in a cell that a learned potential had quenched. A defect's structure is a minimum from a search about one site. It needn't be the lowest there, nor its charge the stable one. The cell has one defect for about 100 O, and a uniform background cancels any charge. Its O are matched to the perfect film's by the least movement, which also names any vacant site, and a distance from the defect is from the nearest of that site and its H. r²SCAN and LAK are meta-GGAs, and HSE06 is a screened hybrid. A shift is a core electron's binding energy, as XPS sees it, less its element's mean in the perfect cell. An initial-state shift has no hole, and is that of the depth of r²SCAN's 1s level, for the metals too. A shift with the hole comes from the cost in total energy of taking an electron from one atom's O 1s, In 3d, Ga 2p or Zn 2p shell and out of the cell, while the valence electrons relax, without spin, and the atoms and the other core electrons are held. That cost less the 1s level's depth is set against its mean over eight O, or two atoms of that metal, drawn at random from the perfect cell, and the difference is added to the initial-state shift. A defect's cell is aligned with the perfect one on the levels of the half of the atoms that lie furthest from the defect. The atoms described are any hydroxyl's O, the nearest metal to any H on metal and, where electrons are trapped, the nearby metal or pair of metals whose spheres gain most s electrons in r²SCAN. Beside an H, those must also match the metals that hold the electrons in our DFT code. If that leaves no O or no metal, the most changed one is added, which is that within 4 Å whose 1s level the defect moves most, up or down. In, Ga and Zn count as bonded to O within 2.65, 2.35 and 2.5 Å, and to H within 2.45, 2.2 and 2.25, and H to O within 1.3.", "film's_making": "The film is modelled by 8 cubic, periodic and stoichiometric cells of 162 atoms, with no surface and no hydrogen of their own. A learned potential cooled each from a melt, at 30 K/ps from 1,900 to 700 K, at no pressure. Most compositions were cooled more slowly, but those like this one then tend to crystallise. r²SCAN relaxed the cells to zero pressure, though a cube keeps a shear stress of about 1 GPa, and aged them: it put a vacancy (neutral, and +2) or a proton at each O, or a hydride beside each metal atom, relaxed, undid that and relaxed again, and kept any form that was over 0.04 eV lower with no O–O or metal–metal bond. A wider search can still find lower ones. A sputtered or ALD film isn't made so, and its structure may differ.", "known_errors": "An initial-state shift can have the wrong sign beside a defect: in our first 450 or so defects, r²SCAN's hole added 0.4 to 1.0 eV at a hydroxyl, and took 0.3 to 1.0 eV from a metal with trapped electrons, 0.2 ± 0.1 from a hydride's metal and 0.1 ± 0.2 from an O beside a vacancy. Beside a charged defect that was alone, with no free carriers, the shifts would be roughly 0.2 eV higher for each positive charge and lower for each negative one, which can be 100% of them, and that isn't added. The few drawn atoms leave the zero of the shifts with a hole unsure by about 0.04 eV, or 8% of a shift of 0.5 eV. In five defects' cells, a cutoff of 600 eV or four k-points moved r²SCAN's shifts by at most 0.01 eV, or 2% of their mean size. Between gases, such shifts were within about 5% of those of PySCF with all electrons, though each metal had only two or three gases. No larger cell was tried, and no second code has repeated a film.", "lab_check": "Against hydroxyls' measured O 1s shifts in eight crystalline hydroxides and oxyhydroxides, r²SCAN's were 14% (0.16 eV) off on average, mostly too small, which passes our bar of 25%. LAK's and HSE06's were 12% off. In amorphous InGaZnO₄, ZnGa₂O₄ and ZnAl₂O₄, seven separations of O 1s from a metal's line, less the same in that metal's own oxide, were 92% (0.23 eV) off in r²SCAN, which misses that bar, though the sources themselves scatter by 0.1 to 0.3 eV. The shifts of metal–metal bonds in GaSe and InSe had the right sign and were 33% too small, but are too few for a test. No shift at a vacancy or a hydride was checked.", "series": "XPS shifts: oxygen vacancies in amorphous In–Ga–Zn oxide (In:Ga:Zn = 1:1:2)", "cell": {"name": "cell 8, site 133, from a later search", "atoms_with_no_defect": "In18 Ga18 Zn36 O90", "side_Å": 12.73, "film's_density_g/cm³": 5.67}, "charge": "+2", "metals_about_the_vacant_site_in_the_perfect_film": "GaZn3", "atoms_within_4_Å_of_the_defect_or_described_below,_by_their_numbers_in_this_cell,_xyz_in_Å": "the vacant site: 0.00 0.00 0.00; Zn 65: -1.02 0.42 -1.32; O 77: -1.38 -1.35 -0.49; O 102: -0.16 2.08 -0.87; Zn 47: 0.69 2.16 0.86; Ga 25: -1.26 -1.46 1.48; O 82: 2.56 -0.87 0.00; O 120: 0.11 -1.23 2.60; Zn 43: 2.20 -1.10 -1.80; O 81: -0.41 1.82 2.49; O 128: -2.77 -0.38 1.60; O 74: -0.50 0.30 -3.25; Ga 35: -0.69 -3.18 -0.69; O 106: 0.65 -2.70 -1.89; O 155: -2.98 0.39 -1.79; Zn 42: -2.29 1.46 2.26; O 80: 2.22 0.61 -2.76; Zn 41: 0.33 0.35 3.59; O 104: -1.11 -3.28 1.12; Zn 59: 3.50 0.47 1.01; O 107: 2.57 1.96 1.89; Zn 44: -0.18 -1.62 -3.45; In 16: -3.66 -1.06 -0.36", "about_this_form": ["The film doesn't go back once this defect is undone, so its changes include a lasting rearrangement."], "atoms": [{"line": "O 1s of atom 77", "is": "the most changed O within 4 Å", "neighbours_(and_how_many_O_each_metal_has)": "Ga at 1.97 Å (4 O), Ga at 1.98 Å (4 O), Zn at 1.99 Å (4 O), In at 2.31 Å (5 O)", "from_the_defect_Å": 1.99, "in_the_perfect_film": "Ga at 1.83 Å (4 O), Zn at 1.98 Å (4 O), In at 2.11 Å (5 O)", "moved_from_there_Å": 1.78, "initial-state_shift_in_r²SCAN_eV": 0.46, "of_which_the_change_from_the_perfect_film_eV": 0.98, "shift_with_the_hole_eV": {"r²SCAN": 0.49, "LAK": 0.5, "HSE06": 0.52}}, {"line": "Ga 2p of atom 35", "is": "the most changed metal within 4 Å", "neighbours": "O at 1.86, 1.86, 1.86 and 1.97 Å; nearest metal Ga at 2.83 Å", "from_the_defect_Å": 3.33, "in_the_perfect_film": "O at 1.83, 1.87, 1.87 and 1.91 Å; nearest metal Ga at 3.13 Å", "moved_from_there_Å": 0.6, "initial-state_shift_in_r²SCAN_eV": 0.54, "of_which_the_change_from_the_perfect_film_eV": 0.59, "shift_with_the_hole_eV": {"r²SCAN": 0.49, "LAK": 0.47, "HSE06": 0.56}}], "other_atoms_within_4_Å": {"columns": "the atom (and its neighbours), its distance from the defect in Å, its initial-state shift in r²SCAN, and the change in that from the perfect film, in eV", "rows": ["Zn 65 (4 O) 1.72 0.17 0.04", "O 102 (InZn2, was In2Zn2) 2.26 0.22 0.22", "Zn 47 (4 O, was 5 O) 2.43 0.33 -0.08", "Ga 25 (4 O) 2.43 0.14 0.33", "O 82 (InZn2) 2.71 -0.85 0.05", "O 120 (GaZn2) 2.87 -0.13 0.16", "Zn 43 (4 O) 3.05 0.04 0.10", "O 81 (Zn4) 3.11 0.37 0.11", "O 128 (In2GaZn) 3.22 0.28 0.16", "O 74 (In2Zn2) 3.31 -0.20 -0.25", "O 106 (GaZn3) 3.36 0.51 -0.03", "O 155 (In2Zn2) 3.50 0.06 0.10", "Zn 42 (4 O) 3.53 0.18 0.01", "O 80 (InGaZn, was InGaZn2) 3.60 -0.06 -0.53", "Zn 41 (4 O) 3.62 0.06 -0.08", "O 104 (Ga2Zn) 3.64 -0.17 -0.07", "Zn 59 (4 O) 3.67 -0.27 0.07", "O 107 (InGaZn2) 3.74 0.29 0.21", "Zn 44 (4 O) 3.81 0.10 -0.42", "In 16 (5 O) 3.83 0.46 0.55"]}, "initial-state_shifts_in_r²SCAN_of_the_cell's_89_O": {"mean_change_from_the_perfect_film_of_the_12_within_4_Å_eV": 0.09, "greatest_eV": {"here": 0.91, "at_the_same_sites_in_the_perfect_film": 0.78}, "number_over_+0.8_eV": {"here": 2, "at_the_same_sites_in_the_perfect_film": 0}}, "rough_addition_to_the_shifts_beside_the_defect_if_it_were_alone,_with_no_background_or_free_carriers,_as_a_point_charge_in_the_film's_calculated_static_permittivity_eV": 0.46, "mean_seconds_for_one_hole_on_16_vCPUs,_with_the_last_two_starting_from_r²SCAN's_orbitals": {"the start in PBEsol": 304, "r²SCAN": 468, "LAK": 540, "HSE06": 2852}, "run_times": ["r²SCAN ground state, with core levels and field gradients, in VASP, 2 runs (161 to 162 atoms): 614 to 724 s each on 16 vCPUs (AMD EPYC, Intel Xeon).", "single points with a core hole in r²SCAN, then LAK, then HSE06, in VASP, 2 runs (161 atoms): 3,537 to 4,793 s each on 16 vCPUs (AMD EPYC, Intel Xeon).", "LAK ground state, with core levels and field gradients, in VASP (161 atoms): 767 s on 16 vCPUs (Intel Xeon).", "HSE06 ground state, with core levels and field gradients, in VASP (161 atoms): 4,102 s on 16 vCPUs (AMD EPYC)."]}